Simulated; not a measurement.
{"fragment": "MoO2Br", "formula": "MoO2Br", "face": "β-Mo₂N(001)", "about": "Part of a network of reactions for the thermal atomic layer deposition of Mo2N on itself. The slab was cut from the crystal at rev-vdW-DF2's lattice (a = 4.244, c = 7.987 Å), and is 10.3 Å thick, with its lowest 67% of atoms held and Mo and N outermost. In rev-vdW-DF2 it had the lowest surface energy of 12 endings with the film's own formula, of 8 low-index faces that aren't polar, each in its smallest cell. In rev-vdW-DF2's tests of this slab with Cl, CO and an adatom, a finer k-mesh than the energies' moved an energy of adsorption by up to 0.03 eV (1.3%), a wider cell (where the site was the same) by 0.01 eV (0.4%), and more held layers by 0.01 eV (0.6%), where the percentages are of those energies' mean size. In rev-vdW-DF2 3.5% of the bulk crystal's phonon modes are imaginary, down to 125i cm⁻¹, so it may distort, though this slab didn't. By that functional's static energies this ending would take up more N wherever the film is stable, so a lone fragment here binds to a face that would probably be partly covered. Vibrations are taken on a rigid slab, so by the reduced mass the stretch of a bond to one of its N, other than H's, can be a quarter or more too low. The film is taken to be this form of the crystal, though it may grow in another, or be amorphous.", "method": "Plane-wave PAW DFT. rev-vdW-DF2 made the structures and vibrations, from starts that learned potentials proposed, and r²SCAN+rVV10, optB88-vdW and RPBE are single points on those structures. optB88-vdW is close kin to rev-vdW-DF2, so their agreement shows little, and RPBE has no dispersion, so it binds large fragments too weakly. A star marks what is adsorbed. Each fragment is alone in its cell on a clean face, where a film that grows is crowded and rough. Energies are electronic, with no zero-point energy unless they say so. The slab is Mo72N36, with its lowest 72 atoms held, in a cell of 1.08 nm² by 27.5 Å, with a dipole correction. Its k-mesh is 2×2 shifted for structures and 3×3 shifted for energies, which are extrapolated from a Gaussian smearing of 0.2 eV. Each energy had a search for lower electronic states. rev-vdW-DF2's also tested for a magnet, and the other methods have spin only where it found one. Free molecules and solids were relaxed in rev-vdW-DF2 too, in cells and meshes of their own, and each method has one cutoff for them and the slab. Atoms count as bonded within 1.22 times the sum of their covalent radii plus 0.1 Å, and hollows of different stacking aren't told apart. Wavenumbers are with the slab held still, so by the reduced mass the stretch of a bond to one of its atoms is too low, by up to about half where that atom is much the lighter.", "search": "The learned potential PET-MAD relaxed 112 starts, which were made by docking it at random sites. It then tried 64 changes to the lowest. Another learned potential relaxed 144 more starts. DFT relaxed 5 of the proposed structures.", "known_errors": ["Against 9 binding energies of H, O and small molecules on Ru, Rh and Ir, derived from measurements, the mean absolute error was 0.33 eV (29% of the mean size) in rev-vdW-DF2, 0.49 (43%) in r²SCAN+rVV10, 0.33 (29%) in optB88-vdW and 0.29 (25%) in RPBE. In rev-vdW-DF2, all of them were too strong. RPBE's error is mostly that of NH₃ and two alkanes, which it binds too weakly or not at all. In rev-vdW-DF2, 7 differences between them of over 0.2 eV (0.61 on average) were 25% off, and 100% had the right sign. So rev-vdW-DF2 missed our pass mark (0.2 eV and 25%, with differences under 50% off and 85% right in sign). Trends between faces are barely tested. No measured case had a halogen, a precursor or a large ligand, or was on Mo or a compound.", "In all 26 whole reactions that were checked against tabulated enthalpies (of metal halides, carbonyls and RuO₄), all four methods put the way from the gaseous precursor to the film too far uphill, by a mean 1.6 to 1.9 eV a molecule (47% to 57% of the mean size). Their spread doesn't show this error, and how it's shared among the steps is unknown.", "A random 75 early fragments were searched again, about three times as hard and from another seed. In rev-vdW-DF2 that found a state over 0.1 eV lower (3% of a mean formation energy) in 6 of them, by at most 0.8 eV. The larger ones among them had had about 50 to 65 starts on PET-MAD, where later ones have 112."], "first_starts_that_became_something_else_on_PET-MAD": {"MoO2* + Br*": 4}, "adsorption_energy_eV": {"reaction": "MoO2Br(g) → MoO2Br*", "unpaired_electrons_in_the_gas": 1, "rev-vdW-DF2": -5.47, "r²SCAN+rVV10": -5.84, "optB88-vdW": -5.46, "RPBE": -3.89, "range": "1.95 eV, 38% of their mean size (0.38 eV without RPBE)", "signs": "agree"}, "formation_energy_eV": {"reaction": "Mo(solid) + HBr(g) + 2 H2O(g) → MoO2Br* + 2.5 H2(g)", "rev-vdW-DF2": -3.76, "r²SCAN+rVV10": -3.97, "optB88-vdW": -4.06, "RPBE": -2.66, "range": "1.40 eV, 39% of their mean size (0.30 eV without RPBE)", "signs": "agree"}, "desorption": {"about": "Whole, by detailed balance with an ideal gas, assuming that every collision sticks with no barrier, on 15 sites a nm². It may react sooner. The adsorbate's atoms vibrate harmonically on a rigid slab, with imaginary modes and those under 50 cm⁻¹ raised to that, which understates the entropy of what is loosely bound.", "°C": [200, 300, 400], "rev-vdW-DF2_zero_point_change_on_adsorbing_eV": 0.04, "free_energy_of_adsorption_at_10_Pa_eV": {"rev-vdW-DF2": [-3.94, -3.63, -3.33], "r²SCAN+rVV10": [-4.31, -4.0, -3.7], "optB88-vdW": [-3.93, -3.62, -3.32], "RPBE": [-2.36, -2.05, -1.75]}, "log10_rate_constant_per_s": {"rev-vdW-DF2": [-38.2, -28.2, -21.3], "r²SCAN+rVV10": [-42.1, -31.5, -24.0], "optB88-vdW": [-38.1, -28.2, -21.2], "RPBE": [-21.4, -14.4, -9.4], "range": [20.7, 17.1, 14.6], "range_without_RPBE": [4.0, 3.3, 2.8]}}, "in_rev-vdW-DF2": {"bonded": "Mo to 4 Mo; Br to 1 Mo; O to 1 Mo (×2)", "bonds_to_the_slab_Å": {"Mo1–Mo(s)": [2.73, 2.75, 2.91, 3.05], "Br2–Mo(s)": [2.7], "O3–Mo(s)": [2.0], "O4–Mo(s)": [2.03]}, "own_bonds_Å": {"Mo1–Br2": 2.57, "Mo1–O3": 1.81, "Mo1–O4": 1.83}, "bader_charge_e": -1.09, "bader_charges_e": {"Mo1": 1.31, "Br2": -0.52, "O3": -0.92, "O4": -0.97}, "work_function_eV": {"clean": 4.15, "with_it": 4.41}, "d_band_centre_of_the_bonded_atoms_when_clean_eV": -0.3, "largest_move_of_a_slab_atom_Å": 0.15, "wavenumbers_cm-1": "53 80 107 122 176 206 236 305 403 445 697 723", "poses_and_their_eV_above_it_on_the_structures_mesh": [["Mo to 4 Mo; Br to 1 Mo; O to 1 Mo (×2)", 0.0], ["Mo to 4 Mo; Br to 1 Mo; O to 1 Mo (×2)", 0.09], ["Mo to 3 Mo; O to 1 Mo (×2)", 0.2], ["Mo to 3 Mo; Br to 1 Mo; O to 1 Mo (×2)", 0.26]], "structure_Å": "Mo1 0.00 0.00 1.74; Br2 -1.33 2.07 2.48; O3 -1.34 -1.22 1.74; O4 1.52 -1.02 1.87; Mo(s) 1.55 1.67 -0.29; Mo(s) -1.38 -1.23 -0.27; Mo(s) -1.30 1.72 -0.20; Mo(s) 1.60 -1.18 -0.15"}, "run_times": ["a search for a fragment's poses with the learned potential PET-MAD (112 atoms): 1,186 s on 16 vCPUs (Intel Xeon).", "relaxations with a learned potential, and not DFT (112 atoms): 33 s on one shared H100.", "rev-vdW-DF2 relaxation of a slab, 6 runs (108 to 112 atoms): 56 to 564 s each on 16 vCPUs (AMD EPYC, Intel Xeon).", "rev-vdW-DF2 single point on a slab, with a search for lower electronic states, 3 runs (108 to 112 atoms): 31 to 1,487 s each on 16 vCPUs (AMD EPYC, Intel Xeon).", "r²SCAN+rVV10 single point on a slab, with a search for lower electronic states, 2 runs (108 to 112 atoms): 227 to 301 s each on 16 vCPUs (AMD EPYC).", "optB88-vdW single point on a slab, with a search for lower electronic states, 2 runs (108 to 112 atoms): 95 to 100 s each on 16 vCPUs (Intel Xeon).", "RPBE single point on a slab, with a search for lower electronic states, 2 runs (108 to 112 atoms): 105 to 122 s each on 16 vCPUs (Intel Xeon).", "rev-vdW-DF2 force constants of an adsorbate by finite differences in the DFT code (112 atoms): 517 s on 16 vCPUs (AMD EPYC)."]}